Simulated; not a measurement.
{"material": "PdAs₂ on β-Ga₂O₃(100)", "family": "contacts to zinc oxide and gallium oxide", "design": {"semiconductor": "beta-Ga2O3", "face": "(100)", "contact": "PdAs2"}, "name": "PdAs₂ on β-Ga₂O₃(100)", "semiconductor": "beta-Ga2O3", "semiconductor_face": "(100)", "contact": "PdAs2", "contact_structure": "relaxed from COD 9012346", "contact_space_group": "Pa-3", "spin": "none, so any magnetic order is left out", "terminating_element": null, "segregated_element": null, "method": "Periodic cells of alternating semiconductor and contact, each with two interfaces and its own orientation of the contact, which takes the strain. The learned potential PET-MAD chose each cell's endings and arrangement. The DFT code then relaxed all but the semiconductor's middle in r²SCAN (with that build's own PAW datasets, at 540 eV). That build's own runs of the bulk crystals set its energies and levels against tables of the crystals' lattices, energies of formation and HSE06 band edges. Those tables and the comparison with measurements were made beforehand, with older builds of the DFT code. The potential searched the cell twice, on slabs with 6 and with 12 Å of the contact, and the first structure was kept unless the second was over 0.02 J/m² lower by that potential. A barrier joins r²SCAN's Fermi level to the bulk's HSE06 band edges through the electrostatic potential in that middle. It and the interface energy are means of the cell's two interfaces. The interface energy is against the bulk semiconductor and the strained contact, whose strain energy is the learned potential's, at the chemical potentials given, which are in the middle of any range that is left free, and against the pure element for any added atoms. That with no reservoir has each cell at the potentials that favour it least, of those that the two crystals allow. A relaxation has settled once its forces are under 0.12 eV/Å and the next step promises under 0.03 eV, or once they are under 0.35 eV/Å and two steps have gained under 0.03 eV.", "check_against_measurements": {"summary": "This method failed its comparison with measurements on such contacts. Against published electron barriers of 28 contacts on ZnO and β-Ga₂O₃, it was 0.57 eV off (root mean square), and 0.28 eV too low on average. The difference between two contacts was 0.75 eV off, which is worse than the 0.25 eV of predicting none, as it makes barriers vary with the metal far more than measured ones do. Compounds and interface energies are unchecked. That comparison came before the search was made to favour stoichiometric faces, and a rerun of most of its cases was still worse than predicting none. The calculated gaps of ZnO and β-Ga₂O₃ are only 2.50 and 4.19 eV, against a measured 3.35 (as quoted in Allen's thesis, University of Canterbury, 2008) and 4.88 (as quoted by Mock et al., Physical Review B 96, 245205, 2017), so hole barriers are probably too low. So these values are this method's, and aren't known to be a real contact's.", "properties": {}}, "notes": ["with one cell, the barrier is that of the arrangement found, and another search could give a different one", "arsenic's chemical potential is against its layers as r²SCAN relaxed them, which lie much further apart than in grey arsenic", "every interface is clean and at 0 K; the search lets the outer 3 to 4 Å of each crystal mix, which for a reactive metal can take up most or all of the contact, as that may be only 11 Å thick", "the search is short and can miss the lowest arrangement, and the barriers have no image lowering or band bending", "the k-mesh is shifted to leave out the zone's centre, so states at a band's very edge aren't sampled; a negative barrier means that the Fermi level lies in the band, and its size is rough", "in choosing the cells, any more or less O than a stoichiometric face has was priced at whichever end of the semiconductor's range of chemical potentials favours it least"], "caution": "Some of these results are doubtful; see the notes after them.", "electron_barrier_eV": 1.83, "hole_barrier_eV": 2.35, "hse06_band_gap_eV": 4.19, "interface_energy_J_per_m2": null, "interface_energy_with_no_reservoir_J_per_m2": null, "values_are": "means over the cells", "cells_without_a_result": 0, "barrier_standard_error_eV": 0.27, "barrier_standard_error_is": "from the 0.27 eV by which such a contact's cells usually scatter", "chemical_potentials_against_the_elements_eV": {"Ga": -2.61, "O": -1.74, "Pd": -0.52, "As": -0.26}, "cells": [{"contact_face": "(100)", "contact_strains_percent": [0.8, -3.6], "area_angstrom2": 35.3, "formula": "As20Ga32O48Pd8", "electron_barrier_eV": 1.83, "hole_barrier_eV": 2.35, "interface_energy_J_per_m2": null, "k_mesh": [6, 4, 1], "largest_force_eV_per_angstrom": 0.096, "relaxation_settled": true, "thickest_mixed_layer_angstrom": 0.0, "contact_atoms": 28, "contact_atoms_over_3.6_angstrom_from_the_semiconductors": 24, "structure_from_the_learned_potential": {"lattice_angstrom": [[0.0, 5.808, 0.0], [-6.077, 0.0, 0.0], [1.522, 1.372, 40.769]], "species": ["As", "As", "Pd", "Pd", "As", "As", "As", "As", "O", "O", "O", "O", "Ga", "Ga", "Ga", "Ga", "O", "O", "O", "O", "Ga", "Ga", "Ga", "Ga", "O", "O", "O", "O", "O", "O", "O", "O", "Ga", "Ga", "Ga", "Ga", "O", "O", "O", "O", "Ga", "Ga", "Ga", "Ga", "O", "O", "O", "O", "O", "O", "O", "O", "Ga", "Ga", "Ga", "Ga", "O", "O", "O", "O", "Ga", "Ga", "Ga", "Ga", "O", "O", "O", "O", "O", "O", "O", "O", "Ga", "Ga", "Ga", "Ga", "O", "O", "O", "O", "Ga", "Ga", "Ga", "Ga", "O", "O", "O", "O", "As", "As", "As", "As", "Pd", "Pd", "As", "As", "As", "As", "Pd", "Pd", "As", "As", "As", "As", "Pd", "Pd", "As", "As"], "cartesian_positions_angstrom": [[-5.117, 2.157, -16.536], [-2.084, 3.836, -16.492], [-5.82, 4.419, -15.732], [-2.772, 1.592, -15.698], [-0.456, 0.986, -14.967], [-3.542, 5.003, -14.964], [-5.809, 2.952, -13.615], [-3.374, 2.907, -13.603], [-1.514, 1.667, -10.982], [-4.557, 1.669, -10.976], [-4.558, 4.218, -10.961], [-1.521, 4.216, -10.945], [-3.028, 2.94, -10.75], [-0.01, 2.945, -10.741], [-1.518, 0.046, -10.057], [-4.556, 0.044, -10.055], [-3.037, 0.061, -9.008], [0.001, 0.058, -9.007], [-3.038, 2.912, -8.838], [0.0, 2.913, -8.834], [-4.556, 2.942, -7.808], [-1.52, 2.943, -7.808], [-3.038, 5.759, -7.055], [0.0, 5.758, -7.054], [-4.556, 4.556, -6.954], [-1.519, 4.557, -6.954], [-4.557, 1.344, -6.867], [-1.519, 1.344, -6.867], [-3.038, 0.158, -5.045], [0.001, 0.158, -5.045], [-3.038, 2.77, -4.931], [0.0, 2.77, -4.931], [-1.519, 1.561, -4.864], [-4.557, 1.561, -4.864], [-3.038, 4.38, -4.054], [0.0, 4.38, -4.054], [-1.519, 4.423, -3.02], [-4.557, 4.423, -3.02], [-1.519, 1.426, -2.931], [-4.557, 1.426, -2.931], [0.0, 1.469, -1.897], [-3.038, 1.469, -1.897], [-1.519, 4.288, -1.087], [-4.557, 4.288, -1.087], [0.0, 3.079, -1.02], [-3.038, 3.079, -1.02], [0.0, 5.69, -0.913], [-3.038, 5.69, -0.913], [-1.519, 4.504, 0.913], [-4.557, 4.504, 0.913], [-1.519, 1.308, 1.02], [-4.557, 1.308, 1.02], [0.0, 0.099, 1.087], [-3.038, 0.099, 1.087], [-1.519, 2.918, 1.897], [-4.557, 2.918, 1.897], [0.0, 2.961, 2.931], [-3.038, 2.961, 2.931], [0.0, 5.772, 3.02], [-3.038, 5.772, 3.02], [-4.557, 0.006, 4.054], [-1.519, 0.006, 4.054], [0.0, 2.826, 4.864], [-3.038, 2.826, 4.864], [-4.557, 1.616, 4.931], [-1.519, 1.616, 4.931], [-4.558, 4.228, 5.046], [-1.519, 4.228, 5.046], [-6.076, 3.043, 6.868], [-3.038, 3.042, 6.868], [-0.001, 5.638, 6.958], [-3.039, 5.638, 6.955], [-4.558, 4.437, 7.055], [-1.521, 4.437, 7.055], [0.001, 1.445, 7.809], [-3.035, 1.444, 7.808], [-4.555, 1.473, 8.834], [-1.518, 1.473, 8.838], [-4.558, 4.325, 9.009], [-1.52, 4.328, 9.01], [-3.039, 4.342, 10.058], [-0.0, 4.344, 10.06], [-4.567, 1.451, 10.74], [-1.508, 1.446, 10.749], [-3.038, 0.172, 10.954], [-6.071, 0.169, 10.961], [-0.002, 2.718, 10.973], [-3.04, 2.719, 10.989], [-1.857, 1.372, 13.615], [-4.293, 1.416, 13.632], [-2.019, 3.466, 14.976], [-5.008, 5.257, 14.991], [-1.249, 0.058, 15.71], [-4.298, 2.884, 15.747], [-0.562, 2.302, 16.507], [-3.589, 0.625, 16.553], [-3.612, 3.558, 18.105], [-0.562, 5.16, 18.092], [-4.34, 5.811, 18.881], [-1.3, 2.897, 18.861], [-2.008, 0.622, 19.572], [-5.054, 2.277, 19.569], [-5.05, 5.182, 21.218], [-2.006, 3.526, 21.213], [-4.338, 2.909, 21.904], [-1.297, 5.801, 21.924], [-3.608, 0.656, 22.679], [-0.561, 2.256, 22.692]]}, "structure_relaxed_in_r2scan": {"lattice_angstrom": [[0.0, 5.808, 0.0], [-6.077, 0.0, 0.0], [1.533, 1.356, 40.735]], "species": ["As", "As", "Pd", "Pd", "As", "As", "As", "As", "O", "O", "O", "O", "Ga", "Ga", "Ga", "Ga", "O", "O", "O", "O", "Ga", "Ga", "Ga", "Ga", "O", "O", "O", "O", "O", "O", "O", "O", "Ga", "Ga", "Ga", "Ga", "O", "O", "O", "O", "Ga", "Ga", "Ga", "Ga", "O", "O", "O", "O", "O", "O", "O", "O", "Ga", "Ga", "Ga", "Ga", "O", "O", "O", "O", "Ga", "Ga", "Ga", "Ga", "O", "O", "O", "O", "O", "O", "O", "O", "Ga", "Ga", "Ga", "Ga", "O", "O", "O", "O", "Ga", "Ga", "Ga", "Ga", "O", "O", "O", "O", "As", "As", "As", "As", "Pd", "Pd", "As", "As", "As", "As", "Pd", "Pd", "As", "As", "As", "As", "Pd", "Pd", "As", "As"], "cartesian_positions_angstrom": [[-5.138, 2.145, -16.547], [-2.092, 3.843, -16.513], [-5.805, 4.391, -15.767], [-2.784, 1.613, -15.744], [-0.484, 0.973, -15.012], [-3.523, 4.991, -14.99], [-5.855, 2.97, -13.661], [-3.347, 2.888, -13.628], [-1.514, 1.668, -10.963], [-4.556, 1.669, -10.962], [-4.557, 4.217, -10.944], [-1.517, 4.214, -10.933], [-3.027, 2.942, -10.748], [-0.005, 2.942, -10.739], [-1.517, 0.044, -10.053], [-4.556, 0.044, -10.052], [-3.037, 0.059, -8.998], [0.003, 0.057, -8.997], [-3.037, 2.914, -8.835], [0.003, 2.914, -8.831], [-4.554, 2.944, -7.811], [-1.518, 2.945, -7.812], [-3.037, 5.759, -7.052], [0.001, 5.758, -7.051], [-4.555, 4.556, -6.948], [-1.518, 4.556, -6.949], [-4.556, 1.343, -6.864], [-1.518, 1.344, -6.865], [-3.038, 0.164, -5.034], [0.0, 0.164, -5.034], [-3.038, 2.77, -4.931], [0.0, 2.77, -4.931], [-1.519, 1.561, -4.864], [-4.557, 1.561, -4.864], [-3.038, 4.38, -4.054], [0.0, 4.38, -4.054], [-1.519, 4.423, -3.02], [-4.557, 4.423, -3.02], [-1.519, 1.426, -2.931], [-4.557, 1.426, -2.931], [0.0, 1.469, -1.897], [-3.038, 1.469, -1.897], [-1.519, 4.288, -1.087], [-4.557, 4.288, -1.087], [0.0, 3.079, -1.02], [-3.038, 3.079, -1.02], [0.0, 5.69, -0.913], [-3.038, 5.69, -0.913], [-1.519, 4.504, 0.913], [-4.557, 4.504, 0.913], [-1.519, 1.308, 1.02], [-4.557, 1.308, 1.02], [0.0, 0.099, 1.087], [-3.038, 0.099, 1.087], [-1.519, 2.918, 1.897], [-4.557, 2.918, 1.897], [0.0, 2.961, 2.931], [-3.038, 2.961, 2.931], [0.0, 5.772, 3.02], [-3.038, 5.772, 3.02], [-4.557, 0.006, 4.054], [-1.519, 0.006, 4.054], [0.0, 2.826, 4.864], [-3.038, 2.826, 4.864], [-4.557, 1.616, 4.931], [-1.519, 1.616, 4.931], [-4.557, 4.224, 5.036], [-1.519, 4.224, 5.036], [-6.076, 3.043, 6.866], [-3.037, 3.043, 6.866], [0.001, 5.638, 6.95], [-3.037, 5.637, 6.949], [-4.557, 4.436, 7.053], [-1.518, 4.436, 7.054], [0.0, 1.442, 7.813], [-3.035, 1.441, 7.812], [-4.555, 1.472, 8.833], [-1.518, 1.472, 8.837], [-4.555, 4.33, 9.0], [-1.519, 4.333, 9.001], [-3.037, 4.345, 10.055], [0.002, 4.346, 10.056], [-4.563, 1.451, 10.741], [-1.509, 1.451, 10.75], [-3.037, 0.176, 10.94], [-6.072, 0.175, 10.942], [0.002, 2.719, 10.958], [-3.038, 2.721, 10.97], [-1.82, 1.35, 13.645], [-4.329, 1.433, 13.68], [-1.996, 3.449, 15.012], [-5.032, 5.242, 15.033], [-1.257, 0.074, 15.766], [-4.277, 2.85, 15.789], [-0.564, 2.303, 16.536], [-3.61, 0.604, 16.571], [-3.619, 3.586, 18.141], [-0.569, 5.147, 18.12], [-4.342, 5.828, 18.897], [-1.299, 2.899, 18.873], [-2.012, 0.635, 19.57], [-5.058, 2.282, 19.565], [-5.056, 5.184, 21.196], [-2.01, 3.538, 21.192], [-4.34, 2.921, 21.864], [-1.296, 5.8, 21.887], [-3.616, 0.679, 22.619], [-0.566, 2.24, 22.638]]}}], "notes_on_the_results": {"why_null": "Values of interface_energy_J_per_m2 and interface_energy_with_no_reservoir_J_per_m2 that aren't known to be sound are left out.", "notes": ["the search could add or remove atoms at the chemical potentials given, as if from a reservoir", "the valence edge is the highest level on the k-mesh, without spin–orbit coupling, so the gap and the hole barrier may be a little over this method's converged values"]}, "run_times": ["structure search with the learned potential PET-MAD, 3 runs (111 to 114 atoms): 543 to 767 s each on 16 vCPUs (AMD EPYC).", "structure search with the learned potential PET-MAD (108 atoms): 663 s on 16 vCPUs (Intel Xeon).", "r²SCAN relaxation of a contact's cell (108 atoms): 83 s on 16 vCPUs (Intel Xeon).", "r²SCAN single point of a contact's cell (108 atoms): 172 s on 16 vCPUs (AMD EPYC).", "r²SCAN single point of the bulk semiconductor in the DFT code (10 atoms): 6 s on 16 vCPUs (AMD EPYC).", "r²SCAN single points of the bulk references in the DFT code, 6 runs (1 to 12 atoms): 3 to 10 s each on 8 vCPUs (AMD EPYC, Intel Xeon)."]}